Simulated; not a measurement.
{"formula": "Y2Co2SnSiC", "space_group": "Cm", "property": "relaxed structure and formation energy", "method": {"name": "r²SCAN", "program": "dft", "known_error": "On magnetic metals in our tests, it missed measured formation enthalpies by 0.08 eV per atom and volumes by 2% on average. Its competing phases and elements may have used any of our builds. Put on one zero, their energies agreed within 0.13 meV per atom in nine of ten, but about one magnetic run in fifty ended in another state."}, "notes": ["A learned potential took the relaxation's first steps, and DFT finished it. No distortion of lower symmetry was looked for, except any that an order of spins or orbitals brings, so the crystal may be unstable against one.", "The values with spin–orbit coupling rest on a further run, with no atom moved and the spins started along c. All the others leave it out.", "The hull is built from a list of measured and predicted phases of these elements, in the same method. Most of those were relaxed by a learned potential and then loosely by DFT, which in a few left the potential's cell as it was.", "In our tests the cohesive energies of 22 transition metals missed by 0.4 eV per atom on average, and a compound carries its elements' errors in proportion.", "The states at the Fermi level are averaged over about 0.1 eV.", "A label such as Y1 counts that element's sites, in the structure's order.", "Our list of phases has no other structure of this formula, so none was compared.", "r²SCAN puts the magnetic metals Cr, Fe and Co too low in energy beside many of their compounds, so one that has been made can seem unstable, most of all where that element is among its competing phases. In our tests, the formation energies of CoSb, Co₂P, Zr₂Co, HfCo₂, FeGe, FeSi and Cr₃Si lay about 0.1 to 0.2 eV per atom above measured ones, but those of Pt's alloys with Cr or Fe (CrPt₃, FePt, FePt₃ and Fe₃Pt) lay about as far below. r²SCAN puts grey tin, the reference for Sn, about 0.1 eV per atom too far below white tin, the metal (against the real difference in Mehl et al., arXiv:2010.07168). So a metal's formation energy can be about 0.1 eV too high for each Sn atom, as our fit to measured intermetallics also finds, with a wide scatter. That changes its energy above the hull only where elemental Sn is a competing phase.", "r²SCAN can give a metal moments that are too large, or that the real one lacks, and can choose the wrong order."], "structure": {"cell": {"a": 10.952, "b": 3.975, "c": 6.993, "beta": 128.89}, "sites": [["Y", "2a", 0, 0, 0], ["Y", "2a", 0.1156, 0, 0.5736], ["Co", "2a", 0.3558, 0, 0.1737], ["Co", "2a", 0.7323, 0, 0.3361], ["Sn", "2a", 0.3994, 0, 0.5806], ["Si", "2a", 0.7237, 0, 0.9968], ["C", "2a", 0.5489, 0, 0.272]], "relaxed_in": "r²SCAN", "before_relaxation": {"source": "a calculated one from the Open Quantum Materials Database", "space_group": "Cm", "cell": {"a": 10.959, "b": 3.979, "c": 7.004, "beta": 128.57}, "sites": [["Y", "2a", 0, 0, 0], ["Y", "2a", 0.1164, 0, 0.5736], ["Co", "2a", 0.3571, 0, 0.1754], ["Co", "2a", 0.7329, 0, 0.3358], ["Sn", "2a", 0.3994, 0, 0.5822], ["Si", "2a", 0.7251, 0, 0.9948], ["C", "2a", 0.5497, 0, 0.2716]]}}, "values": {"formation_energy_eV_per_atom": -0.537, "energy_above_hull_meV_per_atom": 103, "cohesive_energy_eV_per_atom": 5.29, "band_gap_eV": 0.0, "states_at_fermi_level_per_eV_per_atom": 0.49, "unenhanced_sommerfeld_coefficient_mJ_per_K2_per_mol_of_atoms": 1.17, "density_g_per_cm3": 6.37, "volume_Å3_per_atom": 16.93, "magnetic_order": "antiferromagnetic", "kind_of_order_is_decided_in_this_method": true, "net_moment_μB_per_formula_unit": 0.0, "formation_energy_with_spin_orbit_eV_per_atom": -0.538, "band_gap_with_spin_orbit_eV": 0.0, "states_at_fermi_level_with_spin_orbit_per_eV_per_atom": 0.5, "dimensions_of_bonding": 3, "is_polar": true, "nearest_neighbours_Å": {"Co–C": 1.76, "Co–Si": 2.31, "Co–Sn": 2.51, "Y–C": 2.56}, "neighbours": {"Y1": "2 C at 2.56 Å (102° apart), 5 Co (2 at 2.90, 2 at 3.21 and 1 at 3.27 Å), 3 Si (1 at 3.01 and 2 at 3.17 Å), 2 Sn at 3.12 Å and 1 Y at 3.36 Å [1 more Sn at 3.65 Å]", "Y2": "2 C at 2.65 Å (97° apart), 3 Sn (1 at 3.08 and 2 at 3.12 Å), 2 Si at 3.12 Å, 6 Co at 3.14 to 3.41 Å and 1 Y at 3.36 Å [1 more Si at 3.60 Å]", "Co1": "1 C at 1.77 Å, 2 Si at 2.31 Å, 1 Sn at 2.57 Å, 2 Co at 3.00 Å and 6 Y (2 at 3.14, 2 at 3.21 and 2 at 3.27 Å)", "Co2": "1 C at 1.76 Å, 1 Si at 2.31 Å, 2 Sn at 2.51 Å and 2 Y at 2.90 Å", "Sn": "3 Co (2 at 2.51 and 1 at 2.57 Å), 1 Si at 2.85 Å and 5 Y (1 at 3.08 and 4 at 3.12 Å) [1 more Y at 3.65 Å]", "Si": "3 Co at 2.31 Å, 1 Sn at 2.85 Å and 5 Y (1 at 3.01, 2 at 3.12 and 2 at 3.17 Å) [1 more Y at 3.60 Å]", "C": "2 Co at 1.76 and 1.77 Å (174° apart) and 4 Y (2 at 2.56 and 2 at 2.65 Å) [CCo₂Y₄ octahedron, angles 80 to 102°]"}, "shortest_distances_of_other_pairs_Å": {"Sn–Sn": 3.98, "Si–Si": 3.98}, "lowest_mixture_of_other_formulas": [{"formula": "YCo2SiC", "space_group": "Cmcm", "share_of_atoms": 0.714, "formation_energy_eV_per_atom": -0.555, "structure_is_from": "Alexandria"}, {"formula": "YSn", "space_group": "Cmcm", "share_of_atoms": 0.286, "formation_energy_eV_per_atom": -0.853, "structure_is_by_analogy": true}], "energy_above_that_mixture_meV_per_atom": 103}, "notes_on_the_results": {"notes": ["The formation energy is relative to hcp Y (ferromagnetic in r²SCAN, unlike the real metal; the moments lower that metal by about 40 meV per Y atom), ferromagnetic fcc Co (lower in r²SCAN than its usual form), grey Sn, diamond Si and graphite."]}, "run_times": {"relaxation_and_ground_state": ["The learned potential PET-OMat, first guess at the structure, which DFT may not use (7 atoms): 9 s on 4 vCPUs (Intel Xeon).", "r²SCAN single point, 9 runs (7 atoms): from 16 s (288 k-points, light settings) to 39 s (288 k-points, spin-polarised, light settings) on 4 vCPUs (Intel Xeon), summing to 4.8 min.", "r²SCAN single point, 16 runs (spin-polarised): from 21 s (14 atoms, 150 k-points, light settings) to 4.8 min (28 atoms, 216 k-points) on 16 vCPUs (Intel Xeon), summing to 15 min.", "r²SCAN relaxation, 3 runs (spin-polarised, 6 steps): from 39 s (7 atoms, 360 k-points) to 80 s (28 atoms, 90 k-points) on 16 vCPUs (Intel Xeon), summing to 2.8 min.", "r²SCAN single point with band energies (14 atoms, 432 k-points, bands at 264 k-points, spin-polarised): 1.7 min on 16 vCPUs (Intel Xeon).", "r²SCAN single point with density of states (14 atoms, 108 k-points, 864-point k-mesh for the density of states, spin-polarised): 71 s on 16 vCPUs (Intel Xeon).", "r²SCAN+SOC single point with density of states (14 atoms, 108 k-points, 864-point k-mesh for the density of states): 2.9 min on 16 vCPUs (Intel Xeon).", "Together these used 6.6 vCPU-hours."]}}